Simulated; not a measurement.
{"formula": "Sc5O", "space_group": "C2/c", "property": "Bader charges", "method": {"name": "r²SCAN, with Bader's analysis of the density", "program": "our DFT code", "known_error": "In our tests on over 100 crystals, our DFT code's and VASP's mean charges of an element differed by 0.01 e in the median, and by about 0.3 e at most, in perchlorates, where our DFT code's match a calculation with all the electrons."}, "notes": ["Sites are numbered by element in the order of the structure's list, and are given only where an element's atoms differ by 0.05 e or more.", "A Bader charge is not an oxidation state: in a salt it's usually smaller, and in an alloy it also counts how the atoms share the space.", "Our own script averages the atoms' charges, and gives any maximum of the density on a bond between two like atoms of a non-metal or metalloid to those atoms.", "Electrons between the atoms, as in an electride, count as an atom's unless the density has a maximum there."], "caution": "The crystal's structure or ground state is in some doubt; see the notes after the results.", "structure": {"cell": {"a": 8.593, "b": 7.701, "c": 8.46, "beta": 119.12}, "sites": [["Sc", "4e", 0, 0.0614, 0.25], ["Sc", "8f", 0.0366, 0.2875, 0.9598], ["Sc", "8f", 0.2098, 0.4331, 0.3473], ["O", "4a", 0, 0, 0]], "relaxed_in": "r²SCAN", "starting_structure": "a calculated one from the Alexandria database"}, "values": {"mean_charges_e": {"Sc": 0.41, "O": -1.62}, "charges_of_unlike_sites_e": {"Sc1": -0.3, "Sc2": 0.61, "Sc3": 0.57}, "mean_basin_volumes_Å3": {"Sc": 21.2, "O": 12.8}, "electrons_outside_the_atoms_per_formula_unit": 0.44}, "ground_state": {"method": "r²SCAN", "program": "our DFT code", "energy_above_hull_meV_per_atom": 92, "magnetic_order": "ferromagnetic", "kind_of_order_is_decided_in_this_method": false}, "notes_on_the_results": {"notes": ["The density has maxima away from the nuclei, whose 0.44 electrons per formula unit belong to no atom.", "The basins leave out 3% of the cell, where the density is under 0.001 electrons per bohr³ or belongs to no atom.", "The remaining notes are on the crystal's structure and ground state.", "The magnetic order is undecided, since a rougher run with opposed spins, which are slight within the atomic spheres, ended near or below parallel spins and wasn't followed up. DFT often gives a metal weak moments that the real one lacks, so this one's may not be real."]}, "run_times": {"this_property": ["Our DFT code, r²SCAN single point with Bader charges (12 atoms, 384 k-points, spin-polarised): 56 s on 16 vCPUs (AMD EPYC)."]}}